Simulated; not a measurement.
{"property": "formation energy and charge levels of a defect in a 2D semiconductor or insulator", "host": "monolayer PdSe₂ (pentagonal)", "formula": "PdSe2", "defect": "Ni on a site of Pd beside an adatom of H", "symbol": "Ni_Pd–H_ad", "series": ["Atoms on a site of Pd, beside an adatom of H, in monolayer PdSe₂, with what is put in changing", "Monolayers with Ni on the site of a cation beside H as an adatom, with the host changing"], "method": "Plane-wave PAW DFT in our DFT code, on a free-standing monolayer that repeats only in its plane, with no symmetry and no vibrations. r²SCAN+rVV10 made 135 rough relaxations in a cell of 48 sites at one k-point, from different sites, remade bonds, random moves and net spins, and from the lowest neutral shapes among 120 relaxations in a learned potential. The search had no starts from the learned potential PET-MAD. In 3,051 other cases its starts gave a neutral form over 0.1 eV (4% of a typical gap) below the other first starts' in 1.0%, and such a form of another defect in 2.4%. That test covered only neutral states. r²SCAN+rVV10 relaxed the lowest few at each charge in the main cell of 72 sites at Γ, and HSE06, which has no dispersion here, relaxed the lowest few of those, and each charge's shape at the next. r²SCAN+rVV10 also tried HSE06's lowest. rev-vdW-DF2 relaxed only r²SCAN+rVV10's lowest, or failing that HSE06's. Each of these three functionals has its own lattice, which is held. Forces were brought under 0.025 eV/Å. The charges from −2 to +2 were tried. The screened hybrid is a single point on HSE06's structure. It is r²SCAN with a share of exact exchange that follows the sheet's calculated screening, from 7% at short range to 100% at long range. Spin–orbit coupling is only in the values that name it, which are single points with any moment along the normal. Each listed charge's lowest state in the main cell was tested by our DFT code's search for lower electronic states. A charged cell is corrected to a lone defect by our own form of the dielectric-slab correction (after Komsa and others, Phys. Rev. X 4, 031044), with r²SCAN+rVV10's static polarisabilities and the far atoms' potentials.", "lab_check_and_known_error": "This kind missed its lab check for levels, sites and ionisation energies, and passed it for the type of doping. The levels were measured by tunnelling in Mo and W dichalcogenides on substrates, while these sheets are free, and are themselves uncertain by 0.1 to 0.35 eV. With spin–orbit shifts added, HSE06's one-electron levels missed 21 measured depths by 0.30 eV on average (14% of the gap, against a mark of 10%), mostly by being shallower, and ordered 87% of clearly different pairs rightly. Its charge transition levels missed 12 by 0.29 eV (15%), the screened hybrid's by 0.27 (14%), and both ordered only 55% rightly. HSE06 had the measured type of doping in 24 of 26 cases, and the site, shape or spin in 10 of 14, some of them measured on thicker crystals, and two hosts' ionisation energies missed by 3% on average. Before doubtful measurements were set aside those were 25 of 29, 10 of 15 and, for three hosts, 6%. No formation energy was checked against a measurement. In r²SCAN+rVV10, and mostly in Mo and W dichalcogenides, a cell about twice as large moved formation energies and levels by 0.02 eV on average (under 1% of the mean energy or gap), though a shallow carrier's can move by 0.2. In that functional VASP repeated 49 formation energies to 0.02 eV on average (0.7% of their mean size), and 99 levels to under 0.01 eV (0.3% of the gap). In 59 cases from across this kind, a search with three times the starts found an HSE06 state that was over 0.1 eV lower (4% of a typical gap) at 10 of 195 charges, by up to 0.85 eV, though at none in a Mo or W dichalcogenide.", "definitions": "A defect counts as named while its guests stay near their sites and no other atom leaves its own by most of a bond. Other defects of the same atoms, such as swaps, weren't searched in full. Charge transition levels are thermodynamic, between the lowest shapes and spins found at each charge, and include the weakly screened energy of charging a sheet in vacuum. Of the band gaps, only the screened hybrid's and G₀W₀'s have that energy too, so a level just beyond another method's edge (a negative depth) can be inside a free sheet's gap. The screened hybrid's depths can be a few tenths of an eV too large, as its gap is mostly wider than G₀W₀'s and lacks spin–orbit coupling. A substrate or a dielectric would narrow the gap, and make donors and acceptors shallower. A carrier spreads over the cell if its mean weight on the outer half of the atoms is over 60% of that on all. A charge that is only such a carrier isn't counted, and a method that doesn't hold a charge has no value for its levels. A defect that is positive at mid-gap acts as a donor, and one that is negative as an acceptor, while a neutral one may still be a deep trap. There two charges are given where a level lies within 0.1 eV, and a neutral defect's spread carrier counts as given up. The screening length is 2π times the in-plane polarisability. One-electron levels are Kohn–Sham eigenvalues above that method's valence band, aligned by the far atoms with no charge correction. They're among the ten bands on either side of the last filled one, less those that spread over the cell. Without spin or spin–orbit coupling each holds two electrons. HSE06's solid reservoirs have r²SCAN+rVV10's cells, which are scaled to its own minimum unless they hold layers, chains or molecules. In a limit that is rich in one of the host's elements, the monolayer sets the other's, and no further compound is considered. A method in which the monolayer is unstable against its elements has no such limits. Heights count from the bent sheet, and nearest atoms are in Å from the defect's middle, with z along the normal. Moments are Hirshfeld's. A small v is a vacancy.", "notes": ["HSE06 suits metals poorly, so its formation energies that rest on metallic Pd are less sure, though the levels don't rest on that. In HSE06, r²SCAN+rVV10 and rev-vdW-DF2 that metal has a cohesion of about 3.0, 4.4 and 4.0 eV an atom.", "The functionals differ over magnetic metals, and HSE06 suits them least, so formation energies from metallic Ni are less sure, though the levels don't rest on that. In HSE06, r²SCAN+rVV10 and rev-vdW-DF2 that metal has 0.9, 0.7 and 0.6 μB, and a cohesion of 3.4, 4.8 and 4.9 eV an atom.", "At the charge +2, r²SCAN+rVV10 didn't hold a further hole at the defect.", "In r²SCAN+rVV10 the level to the charge -2 lies well inside the conduction band, and isn't listed."], "host_values": {"lattice_constants_Å": {"HSE06": [5.681, 5.846], "r²SCAN+rVV10": [5.642, 5.846], "rev-vdW-DF2": [5.678, 5.882]}, "bonds_in_HSE06_Å": {"Se–Se": [2.37], "Pd–Se": [2.43, 2.44]}, "band_gap_eV": {"HSE06": 2.21, "screened hybrid": 2.8, "r²SCAN+rVV10": 1.61, "rev-vdW-DF2": 1.39, "r²SCAN+rVV10 with spin–orbit coupling": 1.6, "G₀W₀ from r²SCAN, on HSE06's structure": 2.54}, "valence_band_from_the_vacuum_eV": {"HSE06": -5.97, "screened hybrid": -6.3, "r²SCAN+rVV10": -5.61, "rev-vdW-DF2": -5.6, "r²SCAN+rVV10 with spin–orbit coupling": -5.61}, "static_screening_length_in_r²SCAN+rVV10_Å": 28.5, "formation_energy_eV_per_formula_unit": {"HSE06": -1.3, "r²SCAN+rVV10": -0.51, "rev-vdW-DF2": -0.38}}, "energy_to_part_it_into_its_two_neutral_defects_eV": {"HSE06": 0.02, "r²SCAN+rVV10": 0.11, "rev-vdW-DF2": 0.09}, "states": [{"charge": 1, "method": "HSE06", "net_spin_μB": 0, "structure": "One Ni lies 0.07 Å sideways from a site of Pd, with 4 Se at 2.30 (×2) and 2.35 (×2) Å. One H lies 1.00 Å beyond the sheet's outer plane of atoms, leaning from its nearest atom, with 1 Se at 1.48 Å. The sheet bends by 0.2 Å across the cell. The Ni and the H are 3.02 Å apart.", "Bader_charges_e": ["Ni +0.40", "H -0.02"], "charge_correction_eV": 0.69, "nearest_atoms": ["Ni 0.13 -1.23 -0.14", "H -0.13 1.23 1.59", "Se -0.55 0.94 0.20", "Se -2.03 -1.85 0.53", "Se 0.72 -3.37 -0.73", "Se 2.30 -0.56 -0.73", "Se 0.82 2.51 -0.94", "Pd -2.79 1.76 -0.13", "Pd 2.94 1.73 -0.07", "Se -2.16 3.99 0.63", "Se 3.54 -1.88 0.79", "Se -3.40 -0.49 -0.88", "Se -0.55 -4.78 0.70"], "next_states_found": [{"higher_by_eV": {"HSE06": 0.02}, "net_spin_μB": 0, "structure": "One Ni lies on a site of Pd, with 4 Se at 2.33 (×3) and 2.34 Å. One H lies 1.13 Å beyond the sheet's outer plane of atoms, leaning from its nearest atom, with 1 Se at 1.48 Å. The Ni and the H are 3.64 Å apart."}]}, {"charge": 0, "method": "HSE06", "net_spin_μB": 1, "structure": "One Ni lies 0.06 Å along the normal and 0.06 Å sideways from a site of Pd, with 4 Se at 2.28, 2.31 (×2) and 2.34 Å. One H lies 0.37 Å beyond the sheet's outer plane of atoms, leaning from its nearest atom, with 1 Se at 1.48 Å. Of the host's atoms, these have drawn apart: Se–Se from 2.37 to 3.48 Å. The sheet bends by 0.3 Å across the cell. The Ni and the H are 2.96 Å apart.", "largest_moments_μB": ["Se 0.64", "Ni 0.13", "Se 0.08"], "Bader_charges_e": ["Ni +0.41", "H -0.07"], "nearest_atoms": ["Ni 1.33 0.01 0.02", "H -1.33 -0.01 -1.28", "Se -2.39 0.98 -1.58", "Se 0.58 2.17 0.41", "Se -0.64 -0.69 0.93", "Se 1.96 -2.13 -0.56", "Se 3.46 0.70 -0.68", "Pd -1.57 2.99 -0.46", "Pd -4.31 0.10 -0.31", "Pd -1.42 -2.84 0.12", "Se -3.60 -2.17 -0.81", "Se 4.78 -0.62 0.79", "Se 1.97 3.64 -0.86", "Se 0.76 -3.57 0.90"], "next_states_found": [{"higher_by_eV": {"HSE06": 0.0}, "net_spin_μB": 1, "structure": "One Ni lies 0.14 Å along the normal and 0.09 Å sideways from a site of Pd, with 4 Se at 2.28, 2.33 (×2) and 2.35 Å. One H lies 0.35 Å beyond the sheet's outer plane of atoms, leaning from its nearest atom, with 1 Se at 1.48 Å. Of the host's atoms, these have drawn apart: Se–Se from 2.37 to 3.48 Å. The sheet bends by 0.3 Å across the cell. The Ni and the H are 3.28 Å apart."}, {"higher_by_eV": {"HSE06": 0.06}, "net_spin_μB": 1, "structure": "One Ni lies 0.08 Å along the normal and 0.12 Å sideways from a site of Pd, with 4 Se at 2.37 (×2) and 2.45 (×2) Å. One H lies 0.92 Å beyond the sheet's outer plane of atoms, leaning from its nearest atom, with 1 Se at 1.48 Å. The sheet bends by 0.3 Å across the cell. The Ni and the H are 3.11 Å apart."}]}, {"charge": -1, "method": "HSE06", "net_spin_μB": 0, "structure": "One Ni lies 0.07 Å along the normal and 0.09 Å sideways from a site of Pd, with 4 Se at 2.30 (×2) and 2.33 (×2) Å. One H lies 0.23 Å from the sheet's middle plane, leaning from its nearest atom, with 1 Se at 1.62 Å. Of the host's atoms, these have drawn apart: Se–Se from 2.37 to 3.47 Å. The sheet bends by 0.3 Å across the cell. The Ni and the H are 2.89 Å apart.", "Bader_charges_e": ["Ni +0.41", "H +0.12"], "charge_correction_eV": 0.7, "nearest_atoms": ["Ni 1.43 -0.04 0.10", "H -1.43 0.04 -0.31", "Se -2.32 0.85 -1.39", "Se -0.53 -0.75 1.12", "Se 0.57 2.08 0.49", "Se 1.99 -2.18 -0.52", "Se 3.50 0.68 -0.67", "Pd -4.33 0.08 -0.22", "Pd -1.57 2.95 -0.41", "Pd -1.36 -2.90 0.25", "Se -3.53 -2.16 -0.67", "Se 4.83 -0.65 0.79", "Se 1.97 3.58 -0.76", "Se 0.82 -3.62 0.97"], "next_states_found": [{"higher_by_eV": {"HSE06": 0.07}, "net_spin_μB": 0, "structure": "One Ni lies 0.20 Å along the normal and 0.11 Å sideways from a site of Pd, with 4 Se at 2.32 (×3) and 2.36 Å. One H lies 0.06 Å from the sheet's middle plane, bridging two atoms, with 2 Se at 1.71 Å. Of the host's atoms, these have drawn apart: Se–Se from 2.37 to 3.44 Å. The sheet bends by 0.3 Å across the cell. The Ni and the H are 2.95 Å apart."}, {"higher_by_eV": {"HSE06": 0.23}, "net_spin_μB": 2, "structure": "One Se lies 1.15 Å outwards and 0.42 Å sideways from a site of Se, with 1 H at 1.48 Å, 1 Ni at 2.40 Å and 1 Pd at 2.47 Å. From it, that site's other neighbours are 1 Se at 3.54 Å. One Ni lies 0.73 Å inwards and 1.01 Å sideways from a site of Se, with 4 Se at 2.40, 2.43, 2.48 and 2.61 Å. One H lies 1.85 Å outwards and 1.25 Å sideways from a site of Se, with 1 Se at 1.48 Å. A site of Pd is empty, and around it Se–Se is 3.44 and 3.82 Å, against 3.33 and 3.55 Å in the perfect sheet. The two sites are 2.44 Å apart. The sheet bends by 0.4 Å across the cell. The Ni and the H are 3.00 Å apart."}]}], "lowest_neutral_shapes_of_the_search": [{"method": "r²SCAN+rVV10, roughly, in the small cell", "above_the_lowest_eV": 0.0, "net_spin_μB": 1, "structure": "One Ni lies 0.06 Å along the normal and 0.07 Å sideways from a site of Pd, with 4 Se at 2.26, 2.29, 2.31 and 2.35 Å. One H lies 0.36 Å beyond the sheet's outer plane of atoms, leaning from its nearest atom, with 1 Se at 1.49 Å. Of the host's atoms, these have drawn apart: Se–Se from 2.39 to 3.52 Å. The sheet bends by 0.4 Å across the cell. The Ni and the H are 2.91 Å apart."}, {"method": "r²SCAN+rVV10, roughly, in the small cell", "above_the_lowest_eV": 0.06, "net_spin_μB": 1, "structure": "One Ni lies 0.15 Å along the normal and 0.09 Å sideways from a site of Pd, with 4 Se at 2.26, 2.31 (×2) and 2.33 Å. One H lies 0.42 Å beyond the sheet's outer plane of atoms, leaning from its nearest atom, with 1 Se at 1.48 Å. Of the host's atoms, these have drawn apart: Se–Se from 2.39 to 3.47 Å. The sheet bends by 0.3 Å across the cell. The Ni and the H are 3.34 Å apart."}, {"method": "r²SCAN+rVV10, roughly, in the small cell", "above_the_lowest_eV": 0.12, "net_spin_μB": 1, "structure": "One Ni lies 0.19 Å along the normal from a site of Pd, with 1 H at 1.50 Å and 4 Se at 2.33 (×2), 2.35 and 2.39 Å. One H lies 1.61 Å along the normal and 0.48 Å sideways from a site of Pd, with 1 Ni at 1.50 Å. The sheet bends by 0.2 Å across the cell. The Ni and the H are 1.50 Å apart."}, {"method": "r²SCAN+rVV10, roughly, in the small cell", "above_the_lowest_eV": 0.13, "net_spin_μB": 1, "structure": "One Ni lies 0.23 Å along the normal and 0.10 Å sideways from a site of Pd, with 4 Se at 2.31 Å. One H lies 0.34 Å beyond the sheet's outer plane of atoms, leaning from its nearest atom, with 1 Se at 1.49 Å. Of the host's atoms, these have drawn apart: Se–Se from 2.39 to 3.43 Å. The sheet bends by 0.3 Å across the cell. The Ni and the H are 3.02 Å apart."}], "run_times": ["r²SCAN+rVV10 single point in our DFT code (48 atoms): 26 s on 4 vCPUs (AMD EPYC).", "r²SCAN+rVV10 rough relaxations of the search, up to eight in turn, in our DFT code, 27 runs (49 atoms): 183 to 3,647 s each on 4 vCPUs (AMD EPYC 9755).", "relaxations with a learned potential, and not DFT (49 atoms): 6 s on one shared H100.", "r²SCAN+rVV10 single point in our DFT code, 5 runs (72 to 73 atoms): 35 to 189 s each on 16 vCPUs (AMD EPYC, AMD EPYC 9755).", "r²SCAN+rVV10 relaxation in our DFT code, 21 runs (73 atoms): 148 to 1,035 s each on 16 vCPUs (AMD EPYC 9755).", "HSE06 single point in our DFT code (72 atoms): 16 s on one H100.", "HSE06 relaxation in our DFT code, 12 runs (73 atoms): 14 to 39 s each on one H100.", "HSE06 search for a lower electronic state in our DFT code, 5 runs (73 atoms): 53 to 71 s each on one H100.", "r²SCAN+rVV10 search for a lower electronic state in our DFT code, 6 runs (73 atoms): 452 to 992 s each on 16 vCPUs (AMD EPYC 9755, Intel Xeon 6975P-C, Intel Xeon Platinum 8259CL).", "screened hybrid single point in our DFT code (72 atoms): 30 s on one H200.", "screened hybrid single point with a search for a lower electronic state in our DFT code, 3 runs (73 atoms): 49 to 106 s each on one H100.", "rev-vdW-DF2 single point in our DFT code (72 atoms): 33 s on 16 vCPUs (AMD EPYC).", "rev-vdW-DF2 relaxation with a search for a lower electronic state in our DFT code, 3 runs (73 atoms): 181 to 303 s each on 16 vCPUs (AMD EPYC 9755, Intel Xeon 6975P-C, Intel Xeon Platinum 8259CL).", "r²SCAN+rVV10 spin–orbit single point in our DFT code (72 atoms): 17 s on one H100.", "r²SCAN+rVV10 spin–orbit single point with a search for a lower electronic state in our DFT code, 3 runs (73 atoms): 21 to 33 s each on one H100."]}